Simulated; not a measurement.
{"formula": "Y2BiO2", "space_group": "I4/mmm", "property": "surface energy and work function", "of": {"face": "(0 0 1)", "termination": "half a plane of Bi, with Y at 2.27 Å beneath it as cut"}, "method": {"name": "r²SCAN on a slab", "program": "dft", "known_error": "In our r²SCAN tests, work functions were 0.2 eV too low on average and up to 0.7 (37 faces of 16 crystals), and five elements' mean surface energies within 21% of measurement; compounds' are untested."}, "notes": ["The surface stress is rough: in our test on one face of a metal, it went from 0.8 to 1.9 N/m with the mesh and the thickness.", "The cut leaves half of one plane on each side, and a face that ends in a whole plane can have very different values.", "The cut breaks 26.7 Y–Bi (3.56 Å) bonds per nm², for the two new faces together.", "The slab is bare and stoichiometric. A learned potential (PET-OMat) chose its cut and starting positions, from which r²SCAN relaxed it. A reconstruction may have been missed, and no other thickness was tried.", "The values leave out spin–orbit coupling."], "caution": "Some of these results are doubtful; see the notes after them.", "values": {"surface_energy_J_per_m2": 1.0, "work_function_eV": 5.34, "tensile_surface_stress_averaged_over_directions_N_per_m": -0.1, "outer_atoms_move_out_from_slab_middle_A": {"Bi": -0.05}}, "structure": {"cell": {"a": 3.869, "c": 13.49}, "sites": [["Y", "4e", 0, 0, 0.3314], ["Bi", "2a", 0, 0, 0], ["O", "4d", 0, 0.5, 0.25]], "relaxed_in": "r²SCAN", "starting_structure": "a calculated one from the Materials Project", "slab": {"atoms": 20, "thickness_A": 13.5, "surface_cell": {"a": 3.87, "b": 7.74, "gamma": 90.0}}}, "ground_state": {"method": "r²SCAN", "program": "dft", "energy_above_hull_meV_per_atom": 0, "magnetic_order": "none"}, "notes_on_the_results": {"notes": ["The final run, on a finer mesh than the relaxation's, leaves forces of up to 0.08 eV/Å, so the moves are rough.", "Another cut of this face gives 1.31 J/m², as the mean of its two sides."]}, "run_times": {"this_property": ["The learned potential PET-OMat, first guess at the structure, which DFT may not use (5 atoms): 12 s on 4 vCPUs (Intel Xeon).", "The learned potential PET-OMat, screening and relaxations of candidate slabs, 3 runs (at most 112 atoms): from 38 s (1 face) to 4.2 min (12 faces) on 16 vCPUs (AMD EPYC), summing to 5.5 min.", "r²SCAN relaxation in a fixed cell, 4 runs (cell with vacuum, 5 steps): from 58 s (20 atoms, 50 k-points) to 2.6 min (40 atoms, 25 k-points) on 16 vCPUs (AMD EPYC), summing to 6.4 min.", "r²SCAN single point, 6 runs: from 26 s (20 atoms, 98 k-points, cell with vacuum) to 1.8 min (40 atoms, 56 k-points, cell with vacuum) on 16 vCPUs, summing to 5.7 min.", "r²SCAN single point (5 atoms, 1,932 k-points): 69 s on 4 vCPUs (Intel Xeon).", "Together these used 4.8 vCPU-hours.", "These runs were for 4 cuts of its faces together."]}}